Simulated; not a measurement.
{"formula": "MnCoGa2", "space_group": "P4/mmm", "property": "magnetocrystalline anisotropy and orbital moments", "method": {"name": "r²SCAN with spin–orbit coupling, in the projected form, by second variation, summed by tetrahedra", "program": "dft", "known_error": "On 20 ferromagnetic metals in our tests, given their measured structures and orders, it had the measured easy direction for 16 and the anisotropy constant within a factor of two for 10, but another order can reverse its sign. r²SCAN has no unique form for spins that can tilt. On 60 random magnets with small cells, in the DFT code but with smearing, older PAW data and coarser k-meshes, the spin–orbit part in its multicollinear form, which we trust less, differed from the projected form's by a median of 21%, and had the other sign for 6. In the projected form, second variation came within 10% of self-consistent runs for 56 of the 58 of those that had both."}, "notes": ["These values belong to the calculated collinear order, which may well not be the real one, and another order would have others.", "The anisotropy is for 0 K, and includes the dipolar energy. We haven't tested the orbital moments against measurements.", "The remaining notes are on the crystal's structure and ground state.", "r²SCAN puts the magnetic metals Cr, Fe and Co too low in energy beside many of their compounds, so one that has been made can seem unstable, most of all where that element is among its competing phases.", "r²SCAN can give a metal moments that are too large, or that the real one lacks, and can choose the wrong order."], "caution": "Some of these results are doubtful; see the notes after them.", "structure": {"cell": {"a": 3.798, "c": 3.623}, "sites": [["Mn", "1a", 0, 0, 0], ["Co", "1c", 0.5, 0.5, 0], ["Ga", "2e", 0, 0.5, 0.5]], "relaxed_in": "r²SCAN", "starting_structure": "a calculated one from the Alexandria database"}, "values": {"anisotropy_constant_MJ_per_m3": -0.63, "anisotropy_energy_meV_per_magnetic_atom": -0.1, "easy_plane_at_right_angles_to": "c", "direction_is_clear_of_the_k_point_error": true, "orbital_moments_μB": {"spins along c": {"Mn": 0.019, "Co": 0.058}, "spins along a": {"Mn": 0.015, "Co": 0.082}}}, "ground_state": {"method": "r²SCAN", "program": "dft", "energy_above_hull_meV_per_atom": 41, "magnetic_order": "antiferromagnetic"}, "notes_on_the_results": {"notes": ["In the calculated order, spins are parallel out to 2.69 Å, and opposed in all of the Co–Co pairs at 3.62 Å and in all of the Mn–Mn pairs at 3.62 Å. The real crystal's pattern can be another.", "Spin–orbit coupling is added to the collinear state by second variation. In r²SCAN the spin moments within atomic spheres are Mn ±3.38, Co ±1.54 μB. The magnetic atoms are taken to be those of Mn and Co.", "The spins lie in the plane at right angles to c. Along c they cost 0.103 meV per magnetic atom more, so K = −0.63 MJ/m³, to within about 0.03 from the k-points and how they are summed.", "In meV per magnetic atom, the energy along a less that along c is made of −0.006 from spin–orbit coupling in second variation with smearing, +0.003 from removing the smearing and −0.100 from the dipolar fields between the atoms (without a sample's shape). Half the change in each element's spin–orbit energy is Mn +0.067, Co −0.073, Ga +0.003. That splits what two elements cause together equally between them, and would add up to the first part if second order were exact. The shares leave out what removing the smearing adds, so they are at best a rough guide to which element causes the anisotropy.", "Orbital moments are means over a site's atoms, projected on orthogonalised (Löwdin) atomic orbitals, in second variation, and positive where parallel to the atom's spin.", "The elements' parts nearly cancel, so second variation may be far off a self-consistent result.", "The dipolar part is summed over the spin density of the run without spin–orbit coupling. It leaves out each atom's field on itself, taking an atom to be all the points that lie nearest to it. With touching spheres as the atoms, it would be −0.099 meV per magnetic atom, in place of −0.100.", "In its projected form, r²SCAN sees the spin density only along the direction that is being tested, so a tilt of the spins away from that direction has no exchange field.", "The finest k-mesh has 3,456 points. The directions' energies are summed on it by tetrahedra, which have no smearing but converge more slowly with the k-mesh. The density, the spin and orbital moments and the elements' shares have a Gaussian smearing of 0.1 eV. The PAW data and the cutoff, of 561 eV, are the defaults of the DFT code.", "The remaining notes are on the crystal's structure and ground state.", "The crystal's relaxation moved far from the starting structure."]}, "run_times": {"this_property": ["r²SCAN single point (8 atoms, 432 k-points, spin-polarised): 26 s on 4 vCPUs (Intel Xeon).", "NumPy and SciPy, dipolar sum over the spin density: 4 s on 4 vCPUs (Intel Xeon).", "r²SCAN single point with force-theorem magnetic anisotropy, continued from the converged state (8 atoms, 432 k-points, 3,456-point k-mesh for the non-self-consistent bands, spin-polarised): 5.0 min on 4 vCPUs (Intel Xeon).", "Together these used 22 vCPU-minutes."]}}